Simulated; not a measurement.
{"material": "amorphous As₄₇Te₅₃", "family": "selector and phase-change alloys", "design": {"base": "Te", "second": "As", "second_percent": 47, "third": null, "third_percent": 0, "fourth": null, "fourth_percent": 0}, "nominal_atomic_percent": {"As": 47.0, "Te": 53.0}, "method": "One cell of this glass. A learned potential (a NEP) made a melt of about 100 atoms at 1400 K. The DFT code then cooled it on r²SCAN+rVV10's own forces, from 1200 to 300 K at 14 K/ps under 0.3 GPa, at Γ, with large-core PAW datasets, a cutoff of 300 eV, a smearing of 0.15 eV, steps of 12 fs and a loose convergence of the electrons. It then relaxed the atoms and the volume at 0 K, with its usual datasets. One cell's values scatter about the glass's. The load was chosen to bring six trial glasses near their measured densities when a learned potential cooled them. So fast a quench leaves more disorder than a real glass has, and the composition may really crystallise or unmix. The DFT code calculated the cells in r²SCAN+rVV10 at Γ, without spin. A cell counts as relaxed if no force is over 0.15 eV/Å. A learned potential proposes how the ions follow a strain or a field, and directions in which it slides are pinned. That can leave one cell's modulus a fifth too high. The moduli are Voigt's averages, an upper bound. Neighbours are counted within 0.4 Å of the sum of their covalent radii but not across four-membered rings, and their means are over the atoms. The mean bond length averages each kind of bond's median. The formation energy is from the elements' crystals, in the same build and at the same cutoff but on their own k-meshes, with no correction. The electrons' responses are plain r²SCAN's. ε∞ and the Born charges are by perturbation theory, on a shifted 2×2×2 mesh. The spectrum is the DFT code's, of independent electrons on a 2×2×2 mesh, with the empty bands raised by HSE06's shift. Tauc's line is fitted where α is 100,000 to 400,000 per cm. The index is at 1550 nm, from that spectrum alone. The index leaves out the defects' absorption, below the Tauc gap or under 0.25 eV in r²SCAN. From that cut up to the foot of the range of Tauc's fit, or to 0.2 eV above the cut if that is higher, ε₂ is capped by a curve of Tauc's form, (1 − cut/E)², which is scaled to meet the spectrum there, so that ε₂ falls to zero with no step. That shape is a choice. The cut, and the share of ε₂ that the cap keeps, are the whole glass's. A nearly gapless cell's index can be a fifth from the others'. In plain r²SCAN this cell's gap is 0.85 eV at Γ, but 0.73 eV on the spectrum's mesh, so a gap at Γ overstates its band gap.", "check_against_measurements": "None of these values has been checked against measurements.", "atoms_in_the_cell": {"As": 46, "Te": 52}, "density_g_per_cm3": 5.235, "youngs_modulus_gpa": null, "mean_coordination": 2.49, "mean_bond_length_angstrom": 2.622, "formation_energy_ev_per_atom": 0.114, "static_dielectric_constant": 17.631, "refractive_index": 3.847, "tauc_gap_ev": null, "bulk_modulus_gpa": null, "shear_modulus_gpa": null, "electronic_dielectric_constant": 13.727, "hse06_gap_between_levels_at_gamma_ev": 1.217, "failures": [], "structure_relaxed_by_dft": {"cubic_cell_side_angstrom": 14.733, "positions_angstrom": {"As": [[8.608, 3.126, 0.294], [7.762, 10.961, 0.853], [12.812, 7.201, 4.518], [1.557, 13.037, 0.691], [8.404, 8.484, 13.208], [11.968, 7.301, 10.585], [5.291, 12.423, 7.244], [1.698, 1.242, 13.137], [13.334, 0.072, 9.522], [3.269, 6.803, 2.812], [10.965, 7.386, 2.805], [5.951, 10.049, 6.784], [6.607, 2.327, 9.802], [3.346, 10.384, 1.754], [2.533, 6.916, 11.234], [0.146, 1.869, 7.274], [6.445, 9.894, 13.76], [3.518, 11.784, 14.423], [7.106, 9.558, 8.949], [7.194, 3.0, 5.266], [5.235, 2.613, 14.086], [14.65, 3.273, 5.251], [10.833, 10.965, 4.793], [13.148, 13.915, 13.405], [1.216, 8.045, 2.162], [1.965, 9.526, 8.423], [14.324, 8.034, 10.387], [10.885, 9.566, 10.476], [3.359, 1.328, 0.264], [0.872, 13.641, 13.134], [11.439, 3.679, 2.729], [8.636, 8.622, 0.977], [5.599, 0.27, 0.026], [6.411, 5.68, 7.69], [14.111, 13.015, 3.567], [12.042, 13.488, 2.26], [12.469, 10.826, 8.978], [12.496, 0.586, 0.638], [11.018, 9.324, 1.28], [8.893, 1.413, 9.897], [12.502, 1.891, 8.001], [13.689, 10.606, 3.108], [0.082, 1.17, 3.934], [8.983, 12.36, 11.817], [6.292, 6.17, 10.86], [12.844, 3.781, 9.672]], "Te": [[2.22, 10.45, 12.519], [14.627, 1.908, 1.42], [5.564, 0.546, 11.536], [9.859, 11.893, 14.255], [6.546, 0.814, 2.52], [0.643, 3.79, 9.068], [10.797, 3.719, 13.735], [11.476, 5.007, 5.085], [8.989, 4.511, 2.462], [8.312, 7.452, 8.045], [11.012, 9.702, 7.07], [0.716, 11.492, 7.12], [2.907, 1.24, 10.808], [5.344, 8.619, 10.665], [4.828, 12.25, 2.825], [8.715, 14.351, 6.257], [3.019, 5.202, 0.762], [9.29, 8.822, 4.251], [3.97, 12.049, 9.497], [5.337, 1.403, 6.376], [2.846, 12.929, 4.657], [2.381, 4.301, 5.257], [8.487, 12.185, 4.587], [8.767, 0.24, 12.254], [6.084, 5.378, 5.034], [3.068, 7.974, 13.574], [12.601, 10.259, 12.339], [8.434, 3.622, 11.28], [7.53, 13.085, 8.456], [0.19, 7.618, 7.854], [1.734, 13.512, 8.934], [6.43, 11.869, 12.11], [0.18, 5.794, 11.707], [7.042, 6.248, 13.403], [8.321, 3.851, 7.515], [5.133, 8.493, 2.038], [14.608, 5.922, 3.035], [4.05, 4.803, 11.236], [9.087, 0.719, 1.402], [2.673, 0.94, 4.351], [11.284, 13.157, 9.293], [12.317, 8.08, 14.102], [5.198, 3.677, 1.844], [12.537, 5.166, 0.794], [1.031, 9.517, 4.347], [12.816, 1.257, 11.813], [14.501, 11.066, 0.652], [3.693, 3.31, 7.485], [11.203, 0.421, 4.154], [12.748, 13.423, 5.842], [11.754, 5.842, 8.387], [3.779, 8.59, 6.728]]}}, "notes_on_the_results": {"why_null": "Values of tauc_gap_ev that aren't known to be sound are left out. Values of youngs_modulus_gpa, bulk_modulus_gpa and shear_modulus_gpa that aren't known to be sound are left out."}, "run_times": ["melt and quench on a learned NEP in LAMMPS, and an anneal on PET-MAD-S 1.6, of which only 4 hot melts are used here, 6 runs (98 to 102 atoms): 1,004 to 1,055 s each on 4 vCPUs (AMD EPYC).", "r²SCAN+rVV10 dynamics in the DFT code, for one of a quench's four stages, 16 runs (98 to 102 atoms): 143 to 299 s each on one H100.", "r²SCAN+rVV10 relaxation, 4 runs (98 to 102 atoms): 186 to 435 s each on 8 vCPUs (Intel Xeon).", "r²SCAN optical spectrum and HSE06 levels in the DFT code, 4 runs (98 to 102 atoms): 145 to 288 s each on 16 vCPUs (AMD EPYC, Intel Xeon).", "r²SCAN+rVV10 elastic constants in the DFT code, with the ions' moves proposed by the learned potential PET-MAD-S 1.6, 4 runs (98 to 102 atoms): 297 to 461 s each on 16 vCPUs (AMD EPYC, Intel Xeon).", "r²SCAN response to a field in the DFT code, 4 runs (98 to 102 atoms): 21 to 29 s each on one H100.", "r²SCAN+rVV10 force constants in the DFT code, along moves proposed by the learned potential PET-MAD-S 1.6, 4 runs (98 to 102 atoms): 168 to 292 s each on 16 vCPUs (AMD EPYC, Intel Xeon)."]}